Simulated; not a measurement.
{"formula": "LiGa(SeO4)2", "space_group": "C2/m", "property": "spin–orbit splittings at the band edges", "method": {"name": "r²SCAN with spin–orbit coupling", "program": "dft", "known_error": "In our tests on 11 semiconductors with no atom heavier than tellurium, r²SCAN's split-off energies were typically 5% under the measured ones (in Carrier and Wei, arXiv:cond-mat/0403409), while its gaps are usually too narrow, and its spin splittings have had only one test against measurement (Sakano et al., arXiv:1205.3005)."}, "notes": ["The bands, and so the gap, were made self-consistent with spin–orbit coupling, with no atom moved.", "The crystal has an inversion, which with time reversal keeps every level twofold, so no band's spins are split.", "Coordinates of k are in the reciprocal axes of the conventional cell.", "The remaining notes are on the crystal's structure and ground state.", "The gap in r²SCAN is typically 20 to 30% too narrow, by our tests."], "structure": {"cell": {"a": 8.071, "b": 5.388, "c": 6.548, "beta": 92.1}, "sites": [["Li", "2a", 0, 0, 0], ["Ga", "2c", 0, 0, 0.5], ["Se", "4i", 0.3479, 0, 0.2627], ["O", "4i", 0.2437, 0, 0.05], ["O", "4i", 0.2368, 0, 0.4697], ["O", "8j", 0.0279, 0.2519, 0.7236]], "relaxed_in": "r²SCAN", "starting_structure": "a calculated one, made by putting other elements into a structure from the Materials Project or the Crystallography Open Database and relaxing it with the learned potential PET-OMat"}, "values": {"r²SCAN_gap_without_the_coupling_eV": 3.35, "r²SCAN_gap_with_the_coupling_eV": 3.35, "valence_top_at": "near k = (0.97, 0.01, 0)", "conduction_bottom_at": "Γ", "valence_spin_splitting_meV": 0, "valence_spin_splitting_coefficient_α_eV_Å": 0, "conduction_spin_splitting_meV": 0, "conduction_spin_splitting_coefficient_α_eV_Å": 0}, "ground_state": {"method": "r²SCAN", "program": "dft", "energy_above_hull_meV_per_atom": 2, "magnetic_order": "none"}, "notes_on_the_results": {"notes": ["Without the coupling, neither edge is a threefold level that lies clear of the other bands, so no split-off energy is given."]}, "run_times": {"this_property": ["r²SCAN+SOC single point with band energies (12 atoms, 60 k-points, with a search for the band edges over many further k-points): 17 s on 16 vCPUs (Intel Xeon)."]}}